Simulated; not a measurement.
{"formula": "Mn3Cr2Ge3O12", "space_group": "Ia-3d", "property": "orbital make-up of the electronic states", "method": {"name": "r²SCAN+U (U = 1.7 eV on Mn and 1 eV on Cr), with Löwdin's projections of the states", "program": "our DFT code", "known_error": "In our tests on eleven compounds of Cr to Ni, VASP's U, which acts on other orbitals than our DFT code's, gave the d states 1 to 9 points more of the valence edge, in one made the lowest empty state another band's, and moved the d states' centre up by up to 0.4 eV and the anion's p down by up to 0.6 in the five where those were compared, while another choice of orbitals often changes a share by 10 to 60% of itself."}, "notes": ["Our DFT code projects the states on free atoms' orbitals, made orthogonal by Löwdin's method, and our own script averages over energy, so counts and shares are approximate.", "A shell's centre is the mean energy of the middle 80% of its filled states, over all its element's atoms, and its marks are the means around their 10% and 90% points. Its count includes its share of the bonds, so a formally empty shell has one too.", "What a shell has below the lowest energy that is counted, as in the 2s bands of N, O and F, is left out, so its count can be short.", "Energies are from the valence-band top, and states are counted down to −12 eV, or −17 for Ge 4s. A shell may have gaps between its marks, so its centre is a mean and needn't be a level. Weight in a distant band can pull a mark far out, and the centre too.", "The U lowers the filled states of the shell that it acts on and raises the empty ones, so these figures depend on its size.", "The shares of the highest filled and the lowest empty state are means over any states that are degenerate with them. Those within 0.3 eV can differ, since a flatter band nearby can outweigh that state.", "The remaining notes are on the crystal's structure and ground state.", "In our tests on oxides, the gap in r²SCAN with a U missed measured ones by 0.5 eV on average, and was about as often too wide as too narrow.", "r²SCAN+U can choose the wrong magnetic order, or give one to a crystal that really has none."], "caution": "Some of these results are doubtful; see the notes after them.", "structure": {"cell": {"a": 12.048}, "sites": [["Mn", "24c", 0.125, 0, 0.25], ["Cr", "16a", 0, 0, 0], ["Ge", "24d", 0.375, 0, 0.25], ["O", "96h", 0.03, 0.0532, 0.6527]], "relaxed_in": "r²SCAN+U (U = 1.7 eV on Mn and 1 eV on Cr)", "starting_structure": "a measured one from the Crystallography Open Database"}, "values": {"filled_shells": {"Mn 3d": {"electrons_per_atom": 5.2, "centre_eV": -2.58, "lower_mark_eV": -4.7, "upper_mark_eV": -0.9}, "Cr 3d": {"electrons_per_atom": 4.0, "centre_eV": -2.49, "lower_mark_eV": -5.9, "upper_mark_eV": -0.4}, "Ge 4s": {"electrons_per_atom": 0.5, "centre_eV": -8.34, "lower_mark_eV": -8.8, "upper_mark_eV": -6.0}, "Ge 4p": {"electrons_per_atom": 1.0, "centre_eV": -5.47, "lower_mark_eV": -6.6, "upper_mark_eV": -2.8}, "O 2p": {"electrons_per_atom": 5.1, "centre_eV": -3.89, "lower_mark_eV": -6.7, "upper_mark_eV": -1.6}}, "shares_within_0.3_eV_of_the_valence_band_top_percent": {"O 2p": 47, "Cr 3d": 32, "Mn 3d": 18, "Ge 4p": 1, "the rest": 3}, "shares_within_0.3_eV_of_the_conduction_band_bottom_percent": {"Ge 4s": 17, "O 2p": 10, "Cr 3d": 3, "Mn 3d": 2, "the rest": 68}, "shares_of_the_highest_filled_state_percent": {"O 2p": 51, "Cr 3d": 30, "Mn 3d": 16, "the rest": 2}, "shares_of_the_lowest_empty_state_percent": {"Ge 4s": 16, "O 2p": 8, "Mn 3d": 1, "the rest": 76}, "other_spins_edge_below_the_valence_band_top_eV": 1.67, "other_spins_edge_above_the_conduction_band_bottom_eV": 0.21, "top_and_bottom_have_opposite_spins": false}, "ground_state": {"method": "r²SCAN+U", "program": "our DFT code", "energy_above_hull_meV_per_atom": 10, "magnetic_order": "ferromagnetic"}, "notes_on_the_results": {"notes": ["The rest of the states lies in shells that aren't named, such as most elements' outer s, or in no orbital, as between the atoms. At the conduction-band bottom it is so large that the named shells are a poor description. Most metals' empty p shells aren't projected on, so their neighbours' counts and shares take in part of that weight."]}, "run_times": {"this_property": ["Our DFT code, r²SCAN+U single point with density of states (80 atoms, 3×3×3 k-mesh, 7×7×7 k-mesh for the density of states, spin-polarised): 5.2 min on 16 vCPUs (AMD EPYC)."]}}